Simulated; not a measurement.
{"material": "amorphous Sn₀.₆Zn₀.₄O₁.₆ on Si", "family": "amorphous insulators on silicon, germanium and other cubic channels", "design": {"channel": "Si", "host": "Sn", "guest": "Zn", "share": 0.4, "nitrogen": 0}, "what": "one periodic stack of amorphous Sn₀.₆Zn₀.₄O₁.₆ and Si(001), with two interfaces", "formula": "Sn30Zn20O96Si88", "method": "A stack is periodic, with two abrupt interfaces on Si(001), and has no native oxide, interlayer, hydrogen or fixed charge. The insulator has just enough extra anions to take the electrons of the faces' cut bonds. The insulator was melted and quenched between the faces by the learned potential PET-MAD, with every mass set to 25 u, under restraints that keep the channel whole, its back bonds free of anions, the anions apart and the film unpolarised. Then r²SCAN relaxed it for up to about eight steps at one k-point, with the channel's inner planes held, and lined up the two sides by the potentials at their atoms. The insulator's edges are medians over 6 cells of the glass alone, which PET-MAD quenched and r²SCAN relaxed. They are from PBE0 with 1/ε∞ of exact exchange, in one snapshot of PET-MAD's zero-point and 300 K vibrations. The channel's edges are HSE06's at r²SCAN's lattice, with the valence edge raised as spin–orbit coupling raises r²SCAN's. The code is our DFT code, but for the channel's lattice and spin–orbit shift and the glass's ε∞, which are VASP's.", "check_against_measurements": {"summary": "This method failed its check, against internal photoemission from one group on 12 channels and photoemission from seven groups on silicon. Between channels, a change in the insulator's conduction edge over the channel's valence edge was 0.68 eV off (root mean square), where 0.5 was allowed and predicting no change gives 0.70. A change of insulator was 0.69 eV off for electrons, against 0.64, and 0.87 for holes, against 0.92. Without silica, both were about twice as far off as predicting no change. Against internal photoemission, the conduction edges of insulators other than silica lay 0.5 eV too low on silicon, on average, and 0.5 eV too high on germanium. Barriers for holes were 0.7 eV too high on average, and Al₂O₃'s and HfO₂'s on silicon 0.9 to 2.3 eV too high. Nine of the alloy channels weren't compared, SiGe among them. The channel's gap, which the barrier for electrons subtracts, is unchecked, as are the density, the permittivity and the bonds.", "properties": {}}, "caveats": ["The potential feels no long-range field, and it sets where the ions near the interface end up, and so the interface's dipole. Melting eight pairs again in r²SCAN moved their mean barriers by up to 0.7 eV, and the standard errors leave that out.", "A stack has a gap if r²SCAN gives it over 0.3 eV at its one k-point. The others are averaged in, and the mean is unsound if they are the majority.", "By our own rule, a cell is partly crystallised if its cations' strongest Bragg peak is over half a perfect crystal's. Glassy ones have 0.15 to 0.4 of it, and some lie between.", "The hybrid's gaps of these glasses can miss those of real films by about 2 eV either way. Silica's is 9.9 eV against a measured 8.9 (Afanas'ev and Stesmans, 2000)."], "this_stack": {"electron_barrier_ev": null, "hole_barrier_ev": null, "r2scan_gap_at_one_k_point_ev": 0.04}, "mean_of_all_stacks": {"electron_barrier_ev": null, "hole_barrier_ev": null, "percent_with_a_gap": 0.0}, "partly_crystallised": false, "strongest_bragg_peak_of_the_cations": 0.197, "mean_atom_of_the_channel_faces": {"bonds_to_insulator_anions": 2.062, "bonds_to_insulator_cations": 0.0, "bonds_along_the_face": 0.0, "share_with_under_four_bonds": 0.0}, "largest_force_left_ev_angstrom": 0.102, "quench_ps": 15.0, "structure_from_learned_potential": {"lattice_angstrom": [[10.88, 0.0, 0.0], [0.0, 10.88, 0.0], [0.0, 0.0, 32.224]], "sites_fractional": [["Si", 0.0244, 0.0317, 0.4251], ["Si", 0.2475, 0.2261, 0.4235], ["Si", 0.0263, 0.5109, 0.4181], ["Si", 0.2251, 0.7282, 0.4188], ["Si", 0.5111, 0.0144, 0.4185], ["Si", 0.7256, 0.213, 0.4226], ["Si", 0.5107, 0.5268, 0.4285], ["Si", 0.737, 0.719, 0.4257], ["Si", 0.1359, 0.3669, 0.3795], ["Si", 0.375, 0.1223, 0.3761], ["Si", 0.1191, 0.8793, 0.3814], ["Si", 0.3776, 0.6257, 0.3799], ["Si", 0.6191, 0.3736, 0.3857], ["Si", 0.8755, 0.1222, 0.3797], ["Si", 0.6315, 0.8685, 0.3824], ["Si", 0.8738, 0.6174, 0.38], ["Si", 0.0002, 0.2504, 0.338], ["Si", 0.2471, 0.9961, 0.3371], ["Si", 0.9961, 0.7503, 0.3387], ["Si", 0.2535, 0.4989, 0.3376], ["Si", 0.5006, 0.2542, 0.3382], ["Si", 0.7514, 0.9952, 0.3382], ["Si", 0.5021, 0.7519, 0.3383], ["Si", 0.7452, 0.4936, 0.3393], ["Si", 0.125, 0.125, 0.2954], ["Si", 0.375, 0.375, 0.2954], ["Si", 0.125, 0.625, 0.2954], ["Si", 0.375, 0.875, 0.2954], ["Si", 0.625, 0.125, 0.2954], ["Si", 0.875, 0.375, 0.2954], ["Si", 0.625, 0.625, 0.2954], ["Si", 0.875, 0.875, 0.2954], ["Si", 0.0, 0.0, 0.2532], ["Si", 0.25, 0.25, 0.2532], ["Si", 0.0, 0.5, 0.2532], ["Si", 0.25, 0.75, 0.2532], ["Si", 0.5, 0.0, 0.2532], ["Si", 0.75, 0.25, 0.2532], ["Si", 0.5, 0.5, 0.2532], ["Si", 0.75, 0.75, 0.2532], ["Si", 0.125, 0.375, 0.211], ["Si", 0.375, 0.125, 0.211], ["Si", 0.125, 0.875, 0.211], ["Si", 0.375, 0.625, 0.211], ["Si", 0.625, 0.375, 0.211], ["Si", 0.875, 0.125, 0.211], ["Si", 0.625, 0.875, 0.211], ["Si", 0.875, 0.625, 0.211], ["Si", 0.0, 0.25, 0.1688], ["Si", 0.25, 0.0, 0.1688], ["Si", 0.0, 0.75, 0.1688], ["Si", 0.25, 0.5, 0.1688], ["Si", 0.5, 0.25, 0.1688], ["Si", 0.75, 0.0, 0.1688], ["Si", 0.5, 0.75, 0.1688], ["Si", 0.75, 0.5, 0.1688], ["Si", 0.125, 0.125, 0.1266], ["Si", 0.375, 0.375, 0.1266], ["Si", 0.125, 0.625, 0.1266], ["Si", 0.375, 0.875, 0.1266], ["Si", 0.625, 0.125, 0.1266], ["Si", 0.875, 0.375, 0.1266], ["Si", 0.625, 0.625, 0.1266], ["Si", 0.875, 0.875, 0.1266], ["Si", 0.9979, 0.0062, 0.0836], ["Si", 0.2517, 0.2459, 0.082], ["Si", 0.9985, 0.5041, 0.084], ["Si", 0.2449, 0.7549, 0.0832], ["Si", 0.5051, 0.9997, 0.0833], ["Si", 0.7475, 0.2508, 0.0837], ["Si", 0.4992, 0.5042, 0.0849], ["Si", 0.7466, 0.7507, 0.0838], ["Si", 0.1245, 0.3797, 0.0425], ["Si", 0.3922, 0.1276, 0.0387], ["Si", 0.1187, 0.8823, 0.039], ["Si", 0.3711, 0.627, 0.043], ["Si", 0.6325, 0.3892, 0.0429], ["Si", 0.872, 0.1281, 0.0403], ["Si", 0.6305, 0.8782, 0.0394], ["Si", 0.867, 0.6247, 0.0411], ["Si", 0.984, 0.2733, 0.0013], ["Si", 0.328, 0.9901, 0.9859], ["Si", 0.9701, 0.7716, 0.0029], ["Si", 0.2699, 0.4812, 0.9995], ["Si", 0.4914, 0.2893, 0.002], ["Si", 0.7729, 0.9859, 0.9941], ["Si", 0.4924, 0.7542, 0.0017], ["Si", 0.7733, 0.4802, 0.9946], ["O", 0.3698, 0.0856, 0.6316], ["O", 0.1028, 0.6286, 0.882], ["O", 0.3949, 0.8543, 0.9816], ["O", 0.5589, 0.8193, 0.8986], ["O", 0.2357, 0.5333, 0.9518], ["Zn", 0.994, 0.2169, 0.5949], ["O", 0.4742, 0.483, 0.6983], ["O", 0.063, 0.3607, 0.8779], ["O", 0.1703, 0.3098, 0.6362], ["O", 0.8006, 0.2366, 0.4633], ["O", 0.4197, 0.7392, 0.5245], ["Sn", 0.3433, 0.8943, 0.5038], ["O", 0.6881, 0.2477, 0.7905], ["Sn", 0.7123, 0.8087, 0.6614], ["O", 0.3786, 0.5209, 0.7724], ["O", 0.3694, 0.2488, 0.7172], ["Sn", 0.2183, 0.7311, 0.8424], ["O", 0.7612, 0.4388, 0.6085], ["O", 0.121, 0.1728, 0.6983], ["Sn", 0.2815, 0.2019, 0.8377], ["O", 0.6039, 0.217, 0.883], ["O", 0.3935, 0.0155, 0.5474], ["O", 0.5859, 0.3229, 0.5338], ["Sn", 0.8016, 0.1857, 0.7495], ["Sn", 0.6225, 0.6496, 0.9108], ["O", 0.8808, 0.4874, 0.811], ["Zn", 0.1708, 0.6339, 0.7366], ["O", 0.1253, 0.6195, 0.4285], ["O", 0.8718, 0.8742, 0.9845], ["O", 0.7698, 0.7793, 0.7777], ["O", 0.7238, 0.0414, 0.9507], ["O", 0.2564, 0.8121, 0.9019], ["O", 0.7768, 0.7056, 0.6112], ["Zn", 0.2823, 0.1994, 0.6695], ["O", 0.184, 0.5111, 0.5289], ["Sn", 0.2015, 0.4643, 0.8929], ["Zn", 0.1896, 0.7078, 0.9415], ["Sn", 0.8026, 0.7523, 0.5283], ["O", 0.5453, 0.6622, 0.9669], ["O", 0.8008, 0.0021, 0.7473], ["O", 0.9709, 0.1176, 0.7972], ["Sn", 0.991, 0.4764, 0.5211], ["Sn", 0.9016, 0.5728, 0.6159], ["O", 0.8127, 0.7599, 0.4667], ["O", 0.1362, 0.1281, 0.4351], ["O", 0.7717, 0.658, 0.874], ["O", 0.655, 0.1499, 0.5978], ["O", 0.7232, 0.5108, 0.9474], ["Sn", 0.4674, 0.4781, 0.8264], ["Sn", 0.0377, 0.3399, 0.6829], ["O", 0.953, 0.4934, 0.6669], ["Zn", 0.8979, 0.3886, 0.8564], ["O", 0.8668, 0.1232, 0.5502], ["O", 0.6402, 0.6733, 0.6955], ["Sn", 0.5237, 0.6101, 0.7387], ["Zn", 0.6658, 0.3627, 0.9146], ["O", 0.3171, 0.3174, 0.8881], ["O", 0.9237, 0.6243, 0.5492], ["O", 0.1871, 0.9531, 0.9987], ["Sn", 0.7603, 0.1061, 0.8939], ["O", 0.9345, 0.0459, 0.8905], ["O", 0.6917, 0.2428, 0.7004], ["O", 0.9401, 0.2985, 0.7375], ["O", 0.443, 0.2916, 0.8159], ["O", 0.528, 0.5725, 0.5909], ["Sn", 0.66, 0.4773, 0.5567], ["O", 0.0312, 0.7032, 0.9635], ["Zn", 0.4716, 0.4996, 0.6406], ["Zn", 0.4775, 0.2132, 0.5919], ["O", 0.192, 0.274, 0.789], ["Zn", 0.7652, 0.621, 0.813], ["Sn", 0.6435, 0.9045, 0.7576], ["Sn", 0.216, 0.4096, 0.5843], ["Sn", 0.0429, 0.0124, 0.8418], ["Sn", 0.5721, 0.1473, 0.8243], ["O", 0.4391, 0.4982, 0.472], ["O", 0.2902, 0.5414, 0.6192], ["O", 0.1324, 0.4511, 0.727], ["Sn", 0.3526, 0.9014, 0.7749], ["O", 0.9057, 0.2396, 0.6452], ["O", 0.3157, 0.5631, 0.8545], ["O", 0.371, 0.3745, 0.9907], ["O", 0.6131, 0.9351, 0.6965], ["O", 0.3503, 0.3085, 0.5621], ["O", 0.613, 0.1161, 0.4331], ["Sn", 0.9258, 0.821, 0.7453], ["O", 0.1594, 0.1143, 0.8738], ["O", 0.6643, 0.8802, 0.5402], ["O", 0.5538, 0.264, 0.9576], ["O", 0.3194, 0.2682, 0.4634], ["O", 0.4977, 0.7843, 0.76], ["O", 0.4339, 0.9568, 0.456], ["O", 0.0516, 0.8326, 0.8382], ["Sn", 0.2201, 0.7079, 0.6306], ["Sn", 0.2619, 0.9859, 0.5905], ["Sn", 0.4075, 0.915, 0.8919], ["O", 0.0611, 0.9456, 0.7372], ["O", 0.4181, 0.083, 0.8606], ["O", 0.3619, 0.0431, 0.9393], ["Sn", 0.7438, 0.9968, 0.5808], ["O", 0.831, 0.2804, 0.8976], ["O", 0.5419, 0.3251, 0.6369], ["Zn", 0.2912, 0.379, 0.7476], ["O", 0.5141, 0.0191, 0.7807], ["O", 0.235, 0.7256, 0.6906], ["O", 0.2688, 0.7598, 0.4659], ["O", 0.9778, 0.9867, 0.4704], ["Zn", 0.315, 0.6047, 0.5009], ["O", 0.6981, 0.0225, 0.8435], ["O", 0.1474, 0.9078, 0.6346], ["O", 0.6071, 0.5559, 0.7929], ["O", 0.9852, 0.4506, 0.4615], ["O", 0.1141, 0.1049, 0.5721], ["O", 0.8797, 0.3756, 0.9869], ["O", 0.885, 0.7939, 0.6862], ["O", 0.5868, 0.8713, 0.6175], ["O", 0.3705, 0.8449, 0.835], ["O", 0.9067, 0.8832, 0.5552], ["Zn", 0.7584, 0.2476, 0.5192], ["Zn", 0.459, 0.9782, 0.6726], ["Zn", 0.5238, 0.3071, 0.7031], ["O", 0.2255, 0.0342, 0.7978], ["Zn", 0.1811, 0.9001, 0.6957], ["O", 0.6247, 0.6234, 0.4366], ["Sn", 0.5306, 0.7534, 0.5735], ["O", 0.0447, 0.6937, 0.6159], ["O", 0.2355, 0.7506, 0.7798], ["O", 0.0283, 0.3909, 0.5754], ["O", 0.1763, 0.905, 0.5334], ["O", 0.0606, 0.2141, 0.9647], ["Sn", 0.1123, 0.1284, 0.7571], ["Sn", 0.0172, 0.0075, 0.5296], ["Zn", 0.4409, 0.2045, 0.9152], ["Zn", 0.9817, 0.478, 0.7639], ["Zn", 0.9705, 0.857, 0.6326], ["Sn", 0.7246, 0.2762, 0.6397], ["O", 0.8224, 0.9557, 0.6333], ["O", 0.6559, 0.6445, 0.5314], ["O", 0.5606, 0.4948, 0.8817], ["O", 0.3322, 0.9663, 0.7166], ["Sn", 0.9355, 0.7544, 0.8954], ["O", 0.8148, 0.416, 0.5263], ["O", 0.0024, 0.6607, 0.7559], ["Zn", 0.4215, 0.3331, 0.5054], ["Zn", 0.0306, 0.206, 0.9083], ["O", 0.3485, 0.8094, 0.602]]}, "structure_after_r2scan": {"lattice_angstrom": [[10.88, 0.0, 0.0], [0.0, 10.88, 0.0], [0.0, 0.0, 32.224]], "sites_fractional": [["Si", 0.0235, 0.0312, 0.4232], ["Si", 0.2447, 0.2256, 0.4243], ["Si", 0.0267, 0.512, 0.4193], ["Si", 0.2253, 0.7279, 0.419], ["Si", 0.5148, 0.0165, 0.4196], ["Si", 0.7284, 0.2144, 0.4212], ["Si", 0.5093, 0.5261, 0.4286], ["Si", 0.7327, 0.7191, 0.4256], ["Si", 0.1347, 0.3673, 0.3803], ["Si", 0.3755, 0.1223, 0.3775], ["Si", 0.1205, 0.8785, 0.3811], ["Si", 0.3768, 0.6249, 0.38], ["Si", 0.6182, 0.3741, 0.3858], ["Si", 0.8758, 0.1219, 0.3783], ["Si", 0.6304, 0.8689, 0.3825], ["Si", 0.8733, 0.6176, 0.3809], ["Si", 0.0009, 0.2512, 0.3379], ["Si", 0.2484, 0.9973, 0.3374], ["Si", 0.9959, 0.7496, 0.339], ["Si", 0.2524, 0.4982, 0.3379], ["Si", 0.5, 0.2538, 0.3386], ["Si", 0.7504, 0.9947, 0.338], ["Si", 0.5014, 0.7515, 0.3385], ["Si", 0.7449, 0.4942, 0.3396], ["Si", 0.125, 0.125, 0.2954], ["Si", 0.375, 0.375, 0.2954], ["Si", 0.125, 0.625, 0.2954], ["Si", 0.375, 0.875, 0.2954], ["Si", 0.625, 0.125, 0.2954], ["Si", 0.875, 0.375, 0.2954], ["Si", 0.625, 0.625, 0.2954], ["Si", 0.875, 0.875, 0.2954], ["Si", 0.0, 0.0, 0.2532], ["Si", 0.25, 0.25, 0.2532], ["Si", 0.0, 0.5, 0.2532], ["Si", 0.25, 0.75, 0.2532], ["Si", 0.5, 0.0, 0.2532], ["Si", 0.75, 0.25, 0.2532], ["Si", 0.5, 0.5, 0.2532], ["Si", 0.75, 0.75, 0.2532], ["Si", 0.125, 0.375, 0.211], ["Si", 0.375, 0.125, 0.211], ["Si", 0.125, 0.875, 0.211], ["Si", 0.375, 0.625, 0.211], ["Si", 0.625, 0.375, 0.211], ["Si", 0.875, 0.125, 0.211], ["Si", 0.625, 0.875, 0.211], ["Si", 0.875, 0.625, 0.211], ["Si", 0.0, 0.25, 0.1688], ["Si", 0.25, 0.0, 0.1688], ["Si", 0.0, 0.75, 0.1688], ["Si", 0.25, 0.5, 0.1688], ["Si", 0.5, 0.25, 0.1688], ["Si", 0.75, 0.0, 0.1688], ["Si", 0.5, 0.75, 0.1688], ["Si", 0.75, 0.5, 0.1688], ["Si", 0.125, 0.125, 0.1266], ["Si", 0.375, 0.375, 0.1266], ["Si", 0.125, 0.625, 0.1266], ["Si", 0.375, 0.875, 0.1266], ["Si", 0.625, 0.125, 0.1266], ["Si", 0.875, 0.375, 0.1266], ["Si", 0.625, 0.625, 0.1266], ["Si", 0.875, 0.875, 0.1266], ["Si", 0.999, 0.0048, 0.0837], ["Si", 0.2509, 0.2466, 0.0828], ["Si", 0.9977, 0.5049, 0.0846], ["Si", 0.2447, 0.7546, 0.0833], ["Si", 0.5031, 0.0002, 0.0839], ["Si", 0.7482, 0.2495, 0.0841], ["Si", 0.4991, 0.5032, 0.0849], ["Si", 0.7473, 0.7496, 0.0844], ["Si", 0.1237, 0.3805, 0.0438], ["Si", 0.387, 0.1259, 0.0395], ["Si", 0.1166, 0.8782, 0.0392], ["Si", 0.3695, 0.6255, 0.0431], ["Si", 0.6303, 0.3847, 0.0431], ["Si", 0.8726, 0.1268, 0.0408], ["Si", 0.6286, 0.8773, 0.0413], ["Si", 0.8656, 0.6225, 0.0413], ["Si", 0.9855, 0.273, 0.0031], ["Si", 0.3244, 0.9874, 0.9869], ["Si", 0.9655, 0.7706, 0.0031], ["Si", 0.2678, 0.4784, 0.0003], ["Si", 0.4875, 0.2849, 0.003], ["Si", 0.7686, 0.9842, 0.9973], ["Si", 0.4924, 0.7543, 0.0036], ["Si", 0.7718, 0.4755, 0.9964], ["O", 0.3644, 0.0721, 0.6319], ["O", 0.0952, 0.6215, 0.8805], ["O", 0.3953, 0.854, 0.9831], ["O", 0.5523, 0.8086, 0.8965], ["O", 0.2288, 0.5269, 0.9523], ["Zn", 0.9956, 0.2176, 0.5946], ["O", 0.5168, 0.4887, 0.6958], ["O", 0.054, 0.3566, 0.8815], ["O", 0.1636, 0.2988, 0.6355], ["O", 0.8108, 0.239, 0.4607], ["O", 0.423, 0.7376, 0.5245], ["Sn", 0.3466, 0.893, 0.5041], ["O", 0.6827, 0.234, 0.7901], ["Sn", 0.7113, 0.804, 0.6637], ["O", 0.3794, 0.5077, 0.7717], ["O", 0.3658, 0.2614, 0.7154], ["Sn", 0.2131, 0.7266, 0.8425], ["O", 0.7542, 0.4273, 0.6081], ["O", 0.1275, 0.1651, 0.7003], ["Sn", 0.2787, 0.1901, 0.8362], ["O", 0.5959, 0.2145, 0.883], ["O", 0.3924, 0.0108, 0.5497], ["O", 0.5878, 0.3165, 0.5307], ["Sn", 0.7912, 0.1668, 0.7486], ["Sn", 0.6195, 0.6434, 0.9122], ["O", 0.8771, 0.4752, 0.8113], ["Zn", 0.1635, 0.6322, 0.7369], ["O", 0.1242, 0.6216, 0.4303], ["O", 0.8668, 0.8736, 0.9856], ["O", 0.7769, 0.7781, 0.7875], ["O", 0.7123, 0.0397, 0.9546], ["O", 0.256, 0.7995, 0.9031], ["O", 0.7664, 0.6855, 0.6184], ["Zn", 0.284, 0.1861, 0.6706], ["O", 0.1847, 0.5132, 0.5313], ["Sn", 0.1961, 0.4583, 0.8928], ["Zn", 0.1858, 0.7026, 0.9436], ["Sn", 0.7961, 0.7517, 0.5284], ["O", 0.5487, 0.6659, 0.9684], ["O", 0.7977, 0.9846, 0.7499], ["O", 0.9623, 0.1066, 0.8017], ["Sn", 0.9901, 0.4839, 0.5224], ["Sn", 0.8969, 0.5589, 0.618], ["O", 0.8039, 0.7634, 0.4674], ["O", 0.1333, 0.1276, 0.4357], ["O", 0.7717, 0.6425, 0.8766], ["O", 0.652, 0.1389, 0.5983], ["O", 0.718, 0.5066, 0.9496], ["Sn", 0.4618, 0.4654, 0.8279], ["Sn", 0.0327, 0.3243, 0.6832], ["O", 0.9352, 0.473, 0.6697], ["Zn", 0.8908, 0.3803, 0.8582], ["O", 0.8712, 0.131, 0.5477], ["O", 0.6604, 0.7049, 0.7157], ["Sn", 0.5245, 0.6009, 0.7428], ["Zn", 0.6545, 0.3613, 0.9164], ["O", 0.3093, 0.3095, 0.8868], ["O", 0.92, 0.6298, 0.5511], ["O", 0.1833, 0.9467, 0.9981], ["Sn", 0.7527, 0.1102, 0.8992], ["O", 0.9295, 0.0505, 0.8985], ["O", 0.6914, 0.2382, 0.7006], ["O", 0.9436, 0.2628, 0.7386], ["O", 0.4401, 0.2804, 0.8156], ["O", 0.5142, 0.5553, 0.5889], ["Sn", 0.6544, 0.4697, 0.5562], ["O", 0.0224, 0.7059, 0.9616], ["Zn", 0.4618, 0.4813, 0.6398], ["Zn", 0.4677, 0.1925, 0.5931], ["O", 0.1776, 0.2762, 0.7922], ["Zn", 0.766, 0.6137, 0.8144], ["Sn", 0.6411, 0.8747, 0.7554], ["Sn", 0.2149, 0.4046, 0.585], ["Sn", 0.0206, 0.006, 0.848], ["Sn", 0.5728, 0.1319, 0.8255], ["O", 0.4383, 0.4951, 0.4724], ["O", 0.2835, 0.5309, 0.624], ["O", 0.1206, 0.4443, 0.7279], ["Sn", 0.351, 0.8993, 0.775], ["O", 0.9011, 0.2256, 0.6445], ["O", 0.3081, 0.554, 0.8531], ["O", 0.3697, 0.3734, 0.9911], ["O", 0.6167, 0.9399, 0.6966], ["O", 0.3511, 0.3045, 0.5632], ["O", 0.617, 0.1184, 0.4342], ["Sn", 0.9238, 0.8202, 0.7499], ["O", 0.1555, 0.1028, 0.8727], ["O", 0.6588, 0.8715, 0.5501], ["O", 0.5471, 0.2586, 0.9579], ["O", 0.3121, 0.2648, 0.4657], ["O", 0.4853, 0.7703, 0.7643], ["O", 0.444, 0.961, 0.4591], ["O", 0.0459, 0.8299, 0.8394], ["Sn", 0.2133, 0.7007, 0.6321], ["Sn", 0.2535, 0.9779, 0.5902], ["Sn", 0.4026, 0.9084, 0.8928], ["O", 0.0593, 0.9444, 0.7399], ["O", 0.4163, 0.0748, 0.8612], ["O", 0.3558, 0.0379, 0.9395], ["Sn", 0.7594, 0.0038, 0.5776], ["O", 0.8191, 0.2836, 0.9009], ["O", 0.534, 0.3105, 0.6373], ["Zn", 0.2776, 0.3715, 0.7499], ["O", 0.522, 0.9998, 0.7827], ["O", 0.2315, 0.7221, 0.6917], ["O", 0.2733, 0.7598, 0.4658], ["O", 0.9729, 0.9833, 0.4679], ["Zn", 0.3164, 0.6034, 0.501], ["O", 0.7044, 0.0199, 0.8489], ["O", 0.1408, 0.9032, 0.6361], ["O", 0.6046, 0.5458, 0.7968], ["O", 0.9899, 0.4508, 0.4633], ["O", 0.111, 0.1005, 0.5718], ["O", 0.8804, 0.3738, 0.9881], ["O", 0.8845, 0.7982, 0.69], ["O", 0.5508, 0.8218, 0.6305], ["O", 0.3569, 0.8466, 0.8359], ["O", 0.9021, 0.8899, 0.5508], ["Zn", 0.7599, 0.2532, 0.5151], ["Zn", 0.4585, 0.9489, 0.6693], ["Zn", 0.525, 0.3059, 0.704], ["O", 0.2389, 0.0446, 0.7931], ["Zn", 0.1787, 0.9014, 0.6973], ["O", 0.6218, 0.6235, 0.4379], ["Sn", 0.5229, 0.74, 0.5761], ["O", 0.0359, 0.6829, 0.6212], ["O", 0.2296, 0.7466, 0.7804], ["O", 0.0235, 0.3969, 0.5773], ["O", 0.1757, 0.9055, 0.5312], ["O", 0.0688, 0.2174, 0.9672], ["Sn", 0.0978, 0.1287, 0.7596], ["Sn", 0.0203, 0.0106, 0.5258], ["Zn", 0.4339, 0.2002, 0.9152], ["Zn", 0.9823, 0.4737, 0.766], ["Zn", 0.9683, 0.8517, 0.6379], ["Sn", 0.7193, 0.2668, 0.6394], ["O", 0.8141, 0.9406, 0.6311], ["O", 0.6535, 0.6412, 0.5347], ["O", 0.5491, 0.4913, 0.884], ["O", 0.3384, 0.9531, 0.715], ["Sn", 0.9324, 0.7404, 0.8953], ["O", 0.814, 0.4208, 0.5262], ["O", 0.9987, 0.6565, 0.7585], ["Zn", 0.4212, 0.3274, 0.5055], ["Zn", 0.0404, 0.2, 0.9113], ["O", 0.3296, 0.7983, 0.5981]]}, "definitions": "The barrier for holes is the channel's valence edge less the insulator's, and that for electrons is the insulator's conduction edge less the channel's. By our own rule, the glass's valence edge passes over one filled level for every 20 anions, which in oxides usually puts it 0.2 to 0.7 eV under the highest, and with nitrogen can put it further. Its conduction edge passes over up to as many empty levels that are spread over fewer than ten atoms.", "notes_on_the_results": {"why_null": "Most of this design's stacks have no gap, so charge can cross their interfaces and pin the line-up. The mean barriers are left null, as are those of each stack with no gap."}, "run_times": ["r²SCAN and HSE06 on the channel's crystal in our DFT code (8 atoms): 26 s on 16 vCPUs (Intel Xeon).", "melt, quench and vibrations of the glass with PET-MAD, 6 runs (117 atoms): 1,052 to 2,542 s each on 4 vCPUs (AMD EPYC, Intel Xeon).", "r²SCAN relaxation of the glass in our DFT code, 6 runs (117 atoms): 129 to 874 s each on 16 vCPUs (AMD EPYC, Intel Xeon).", "levels of the glass in our DFT code, once with HSE06 and twice with dielectric-dependent PBE0, 6 runs (117 atoms): 450 to 841 s each on 16 vCPUs (AMD EPYC, Intel Xeon).", "melt and quench of the insulator on the channel with PET-MAD, 10 runs (234 atoms): 573 to 1,590 s each on 16 vCPUs (AMD EPYC, Intel Xeon).", "r²SCAN relaxation of the stack in our DFT code, 10 runs (234 atoms): 119 to 229 s each on 16 vCPUs (AMD EPYC, Intel Xeon)."]}